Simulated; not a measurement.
{"formula": "CdZnSe2", "space_group": "I-42d", "property": "point defect", "of": {"defect": "Cd on Zn's site"}, "method": {"name": "HSE06 supercell at one k-point, with the atoms held where r²SCAN+rVV10 left them after a search in PBEsol, and corrected for its size", "program": "VASP 6.6.1, with our DFT code for the band gap and the permittivities, and pydefect 0.10.1 for the correction", "known_error": "This sort of defect wasn't checked systematically, but donors' levels deeper than 0.1 eV were 0.3 eV from measured ones on average, and anion vacancies' 0.5 eV."}, "notes": ["Charges from +2 to −2 were calculated, in a supercell of 48 atoms whose images lie 11.0 Å apart. There, at one mean-value k-point, away from Γ, VASP relaxed 13 defect structures with PBEsol, and then, with r²SCAN+rVV10, the best at each charge that the defect held. A relaxation stops, often at its first step in the second functional, once it is predicted to gain under 4 meV more in the first or 8 meV in the second, and that gain is counted. One that runs out of steps may have up to 50 meV left. The size correction (after Kumagai and Oba) uses a static permittivity of 9.7.", "VASP then ran HSE06 on one of the defect's structures and on the perfect cell, with the atoms held. Those are the states that were stable in r²SCAN or might become so, and the hybrid hasn't tested any other charge. The valence-band top is the perfect cell's highest level, moved by r²SCAN's step from its k-point to the true top, and the gap of 1.9 eV is HSE06's by our DFT code.", "An electron that might trap itself beside it wasn't sought. Only the nearest neighbours are listed, so longer bonds may be left out.", "The remaining notes are on the crystal's structure and ground state.", "The gap in r²SCAN+rVV10 is typically 20 to 30% too narrow, by our tests."], "structure": {"cell": {"a": 5.895, "c": 11.604}, "sites": [["Cd", "4a", 0, 0, 0], ["Zn", "4b", 0, 0, 0.5], ["Se", "8d", 0.278, 0.25, 0.125]], "relaxed_in": "r²SCAN+rVV10", "starting_structure": "a calculated one from the Alexandria database"}, "values": {"host_band_gap_eV": 1.9, "stable_charges": [0], "transition_levels": []}, "ground_state": {"method": "r²SCAN+rVV10", "program": "our DFT code", "energy_above_hull_meV_per_atom": 4, "magnetic_order": "none"}, "notes_on_the_results": {"notes": ["The defect is neutral at every Fermi level, with no level found in the gap. No positive state was found to be stable in the gap. No negative state was found to be stable in the gap.", "Counting from the valence-band top, the study from r²SCAN+rVV10's energies, in the same gap, has no level in the gap.", "At a charge of 0, it has 4 Se at 2.60 Å, where Zn had 4 Se at 2.45 Å."]}, "run_times": {"this_property": ["Our DFT code, r²SCAN single point, 2 runs (8 atoms): 6 s (75 k-points) and 8 s (200 k-points) on 4 vCPUs (AMD EPYC).", "Our DFT code, r²SCAN single point with band energies, 3 runs (8 atoms): from 6 s (75 k-points, bands at 3 k-points) to 10 s (5×5×5 k-mesh, bands at 4 k-points) on 4 vCPUs (AMD EPYC), summing to 26 s.", "Our DFT code, HSE06 single point (8 atoms, 75 k-points): 26 s on 16 vCPUs (AMD EPYC).", "Our DFT code, r²SCAN DFPT Γ-point phonons, permittivity and Born charges with their ground state (8 atoms, 147 k-points, further k-points of its own for the field's response): 54 s on 16 vCPUs (AMD EPYC).", "pydefect, finite-size charge corrections, 13 runs: 2 to 3 s each on 4 vCPUs (AMD EPYC), summing to 27 s.", "Its runs, timed or not, include those on the perfect crystal, and the semilocal search for the defect's structures."]}}